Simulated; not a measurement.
{"defect": "a dangling bond on Si, backed by three Si", "passivant": "OH", "place": "0.7 Å into the Si from interface 1, the upper (001) face of Si under HfSiO₄", "stack": "HfSiO₄ on Si(001)", "series": ["one dangling bond's passivants (at H114, a dangling bond on Si, backed by three Si) in a stack of HfSiO₄ on Si(001), by the passivant", "OH on the dangling bonds in a stack of HfSiO₄ on Si(001)"], "model": "The clean cell has 234 atoms and is 10.9 × 10.9 Å in the plane. It repeats 17 Å of Si and 16 Å of amorphous HfSiO₄, with no vacuum. The cell is a periodic stack of 17 Å of Si(001), at its own r²SCAN lattice in the plane, and 16 Å of amorphous HfSiO₄, of about 5.5 g/cm³. The channel's two faces have 24 Si–O and 4 Si–H bonds, and 2 Si–Si between their own atoms. The film has just enough oxygen to close every shell. The learned potentials NEP89 and PET-MAD melted the film and cooled it over about 160 ps, with restraints that kept the faces' chosen bonds, the layers and a small dipole, and kept it from crystallising. It was chosen from several such quenches for a clean gap and a weak field in the channel, in r²SCAN. r²SCAN made and undid 24 defects in it, to let it settle, and relaxed its atoms and its period. A real interface has many local structures, and this is only one model.", "method": "Plane-wave PAW DFT in our DFT code, with waves that fade out about a cutoff of 510 eV and end at 561, the one k-point (¼, ¼, ¼) and 0.01 eV of Gaussian smearing. The meta-GGA r²SCAN and the screened hybrid HSE06 each relaxed all the atoms, at a fixed lattice. The learned potential PET-MAD, which knows no charge, relaxed 11 starts of the bare defect and 50 with the passivant, and proposed their forms. Rough neutral single points, and then the relaxed states' orbitals, suggested which charges could be stable with the Fermi level between about -1.6 and 2.7 eV on HSE06's scale below. No charge past ±4 was tried, nor past ±2 in a cell that differs from the clean one only by an O atom or an added H. r²SCAN relaxed the likeliest forms, and any that were built by rule, with the charge +1, 0 or −1 when bare and 0 with the passivant. In each charge that the passivated one held, it also relaxed any new form among the lowest two that another learned potential found from those forms and 32 or more distortions. For the passivated defect that search had two rounds, whose starts and forms are counted together, repeats included. The second had more and other distortions, and handed up to twice as many forms to r²SCAN. HSE06 relaxed the lowest of them, and further starts. Each charge's lowest state was then solved again with a free spin and a search for lower electronic states. A charge counts only if it stays at the defect, and its periodic images are removed by this study's own solution of Komsa and Pasquarello's model for layered dielectrics. The single points are only of the charges that HSE06 holds. So small a cell can't show a shallow level. A layer's band edges are calculated apart, in the same functional on a k-mesh, and lined up by the potential at its inner atoms. They are the bulk material's, and lack a thin layer's confinement, though a monolayer's are those of the lone sheet. A crystal's have r²SCAN's shift from spin–orbit coupling, which nothing else has, and a glass's lie in the tails of its bands. No energy has vibrations or temperature.", "known_errors": "Against 10 measured activation energies of H₂'s reaction with dangling bonds and of the H's loss, with zero-point terms, HSE06 was 0.35 eV off on average (16% of their size). That missed our marks, but beat predicting no change between like cases. The others' mean misses were: HISS 0.36 eV (17%), r²SCAN 0.39 eV (18%). At the Si and Ge of a channel, its barriers counted from H₂ in the gas were on average 0.33 eV too low (21%), and its energies to free an H atom 0.48 eV too high (18%). Some of the measured barriers count from H₂ dissolved in the oxide, which could move that first error by 0.1 eV (6%) either way. Those are all in Si, SiGe, SiC or SiO₂, and no other material's, passivant's or step's energy was checked. r²SCAN's anharmonic X–H stretches were on average 2.6% from 12 measured ones, some of them on free surfaces. That failed our check, as it did no better between like cases than predicting no change. Against 10 measured levels of dangling bonds at Si and SiC under SiO₂, HSE06 was 0.58 eV off on average (28% of the gap). That failed our check, as it did no better between like cases than predicting no change. On Si its +1/0 levels were on average 0.31 eV too low (28%), and its 0/−1 levels 0.13 eV too high (12%). On SiC those of a C adatom over a second-layer C, which may not be the measured centre, were 2.01 eV too high (62%). Against 46 measured levels of main-group defects in bulk crystals, placed in the middle of such stacks' channels, HSE06 gave a value for 43, and was 0.13 eV off on average (7% of the gap). That missed our marks, but beat predicting no change between like cases. Against 24 measured levels of transition metals placed likewise, HSE06 was 0.18 eV off on average (13% of the gap). That passed our check. Against 9 measured levels in insulators, which are less surely assigned, HSE06 gave a value for 7, and was 0.54 eV off on average (8% of the insulator's calculated gap), mostly too low. That missed our marks, but beat predicting no change between like cases. Against 36 measured valence offsets at insulators, HSE06 was 0.73 eV off on average (36% of their size), mostly too low. That missed our marks, but beat predicting no change between like cases. HSE06's isotropic hyperfine couplings were a median of 22% from 9 measured ones. That missed our marks, but beat predicting no change between like cases. A 4×4 k-mesh moved r²SCAN's formation energies of seven defects by up to 0.03 eV (about 1%) in a stack on Si that is 12 Å wide, and a Si vacancy's by 0.18 eV (about 5%) in one of 11 Å. The search for forms had one round unless the method says two, and it can miss a lower one, above all in a glass. After one round, a harder search put some charge over 0.1 eV lower in r²SCAN in 18 of 70 random defects, by 0.55 eV on average (19% of those formation energies) and up to 1.3. After two, a third round did so in 8 of 50 others, by 0.47 eV on average (23% of those formation energies) and up to 1.0. A state with fewer than two unpaired electrons had our DFT code's light search for lower electronic states, and its standard one lowered none of 180 such states. In 139 defects, VASP's r²SCAN levels on the same structures differed by 0.02 eV on average (0.8% of the first layer's HSE06 gap). In 73 cases drawn at random, a wider search from another seed found a passivated form over 0.1 eV lower in r²SCAN for 21, by up to 3.44 eV (74% of its binding energy). In 69 cases, VASP's r²SCAN binding energy on the same structures differed by 0.03 eV on average (0.5%).", "notes": ["The stack was built round an H atom at this site, so a larger passivant may have less room than one that was there as the insulator grew.", "In each charge the search preferred forms in which the passivant stays as a cap on that atom. One with other bonds can be lower.", "With the passivant: No other charge was run, as no form had an orbital at the defect that could take one in that range. This cell can't show a shallow level.", "With the passivant: The defect may have further levels in its own layer's wider gap, since a charge whose orbital lies in the bands of Si can't be kept on it here.", "With the passivant: In charge 0 it lies 0.6 Å into the amorphous HfSiO₄ from interface 1, the upper (001) face of Si under HfSiO₄."], "conventions": "Edges, levels and orbitals count from each functional's own valence edge of Si, where that layer comes nearest to the bare defect. A built-in field makes that edge vary with depth, which moves any energy that changes the charge. A binding energy is what it takes to remove the passivant, and a reaction energy is negative where passivation gives energy off. An energy at an edge or at mid-gap has the Fermi level there in Si, and each defect in its lowest held charge. Atoms keep their numbers in the clean stack, added ones follow those, and z runs across the layers. Each near atom is at its periodic image nearest the defect, so a bond may cross the cell's edge. An IAO charge is an atom's charge in our DFT code's intrinsic atomic orbitals.", "band_edges_eV": {"HSE06": {"Si": {"valence": 0.0, "conduction": 1.13}, "amorphous HfSiO₄": {"valence": -2.76, "conduction": 3.14}}, "HISS": {"Si": {"valence": 0.0, "conduction": 1.41}, "amorphous HfSiO₄": {"valence": -3.17, "conduction": 3.57}}, "TASK": {"Si": {"valence": 0.0, "conduction": 1.0}, "amorphous HfSiO₄": {"valence": -2.51, "conduction": 3.2}}, "r²SCAN": {"Si": {"valence": 0.0, "conduction": 0.76}, "amorphous HfSiO₄": {"valence": -2.22, "conduction": 2.53}}, "G₀W₀ from HSE06, in the bulk crystal, on HSE06's scale, with no like correction to the defect's levels": {"known_error": "G₀W₀'s edges aren't shown to be better than the hybrids'. It has no vertex terms or vibrations, its gap of Si is 1.41 eV, or 26% over the 1.12 measured at room temperature, and a start from r²SCAN made seven crystals' gaps 6 to 15% narrower.", "Si": {"valence": -0.55, "conduction": 0.86}}}, "binding_energy_eV": {"against a free OH radical": {"with both in charge 0": {"HSE06": 4.49, "HISS": 4.58, "r²SCAN": 4.58}, "at the valence edge": {"HSE06": 4.38, "HISS": 4.34, "r²SCAN": 4.58}, "at mid-gap": {"HSE06": 4.49, "HISS": 4.58, "r²SCAN": 4.58}, "at the conduction edge": {"HSE06": 4.29, "HISS": 4.47, "r²SCAN": 4.49}}}, "reaction_energy_at_mid-gap_eV": {"exchanging atoms with O₂ molecules and H₂ molecules": {"HSE06": -4.1, "HISS": -4.35, "r²SCAN": -4.13}, "from H₂O, giving off 1/2 H₂": {"HSE06": -1.49, "HISS": -1.59, "r²SCAN": -1.64}}, "effect on the gap of Si": {"bare, it has a deep level in the gap; with the passivant, it is neutral across the gap": ["HSE06", "HISS", "r²SCAN"]}, "lowest_held_charges_as_the_Fermi_level_rises_through_that_gap": {"bare": {"HSE06": ["+1", "0", "−1"], "HISS": ["+1", "0", "−1"], "TASK": ["0", "−1"], "r²SCAN": ["0", "−1"]}, "passivated": {"HSE06": ["0"], "HISS": ["0"], "r²SCAN": ["0"]}}, "charge_transition_levels_eV": {"bare": {"+1/0": {"HSE06": 0.11, "HISS": 0.24, "TASK": -0.21, "r²SCAN": -0.16}, "0/−1": {"HSE06": 0.93, "HISS": 1.3, "TASK": 0.73, "r²SCAN": 0.67}}, "passivated": "No deep level was found."}, "agreement_of_the_functionals": {"spread_of_the_binding_energy_at_mid-gap": "0.09 eV, or 2% of HSE06's binding energy", "all_give_the_reaction_with_the_elements_one_sign": true, "all_give_one_effect_on_the_gap": true}, "bare_at_mid-gap_in_HSE06": [{"charge": "0", "net_spin_moment_mu_B": 1, "atoms": [{"atom": "Si103", "bonds_angstrom": {"Si92": 2.32, "Si93": 2.329, "Si104": 2.368}, "bond_angles_degrees": [108.1, 108.4, 116.0], "iao_charge": -0.03, "iao_charge_in_the_clean_stack": 0.06}], "largest_move_of_a_host_atom_angstrom": {"within 5 Å": 0.08, "beyond": 0.04}, "hirshfeld_spins": {"Si103": 0.57}, "hyperfine_couplings_MHz": [{"atom": "Si103", "isotope": "Si-29", "isotropic": -287.6, "principal_values": [-425.4, -218.8, -218.5]}, {"atom": "Si88", "isotope": "Si-29", "isotropic": -56.4, "principal_values": [-62.0, -54.7, -52.6]}, {"atom": "Si87", "isotope": "Si-29", "isotropic": -49.5, "principal_values": [-55.0, -47.9, -45.7]}, {"atom": "Si104", "isotope": "Si-29", "isotropic": -8.0, "principal_values": [-15.1, -5.4, -3.5]}], "localised_orbitals": [{"eV": -0.22, "spin": "up", "filling": 1.0, "share_on_the_near_atoms": 0.49, "largest_shares": {"Si103": 0.24, "Si88": 0.04}}, {"eV": 1.25, "spin": "down", "filling": 0.0, "share_on_the_near_atoms": 0.67, "largest_shares": {"Si103": 0.34}}], "included_correction_for_periodic_images_eV": 0.0}], "passivated_in_HSE06": [{"charge": "0", "net_spin_moment_mu_B": 0, "atoms": [{"atom": "O235", "bonds_angstrom": {"H236": 0.968, "Si103": 1.623}, "bond_angles_degrees": [130.3], "iao_charge": -0.84}, {"atom": "H236", "bonds_angstrom": {"O235": 0.968}, "iao_charge": 0.39}, {"atom": "Si103", "bonds_angstrom": {"O235": 1.623, "Si93": 2.326, "Si92": 2.363, "Si104": 2.395}, "bond_angles_degrees": [98.9, 104.1, 108.1, 108.3, 113.8, 123.1], "iao_charge": 0.58, "iao_charge_in_the_clean_stack": 0.06}], "new_bonds_angstrom": {"Si103–O235": 1.62, "O235–H236": 0.97}, "largest_move_of_a_host_atom_angstrom": {"within 5 Å": 0.14, "beyond": 0.06}, "included_correction_for_periodic_images_eV": 0.0, "near_atoms_angstrom": {"O235": [0.15, -0.31, 0.23], "H236": [-0.41, -0.11, 0.99], "Si103": [0.27, 0.42, -1.21], "O135": [-1.22, -0.31, 2.43], "Si93": [1.22, -1.32, -2.43], "Si104": [1.89, 2.17, -1.03], "O115": [2.17, 2.17, 0.59], "Si92": [-1.56, 1.45, -2.3], "O209": [-1.37, 2.34, 2.27], "Si127": [-2.04, 1.01, 2.93], "O215": [-0.42, -2.92, 2.36], "Si191": [-1.28, -1.77, 3.16], "Si102": [2.92, -2.42, -1.12], "O109": [-3.11, -2.41, 0.48], "O202": [1.56, 0.86, 3.77], "O183": [2.84, -1.73, 2.57], "O203": [-3.6, 0.9, 2.5], "Si88": [2.46, 0.03, -3.9], "Si96": [3.66, 1.44, -2.48], "Si87": [-0.26, 2.83, -3.73], "O207": [-2.81, -2.21, 3.22]}}], "hydrogen's_vibrations_in_r²SCAN": {"charge": "0", "stretches_with_only_that_bond's_atoms_moving_per_cm": [{"bond": "O235–H236", "length_angstrom": 0.971, "with_H": {"harmonic": 3525, "anharmonic_fundamental": 3254}, "with_D": {"harmonic": 2567, "anharmonic_fundamental": 2423}}]}, "higher_forms_with_the_passivant": {"charge 0": {"r²SCAN": [{"eV_higher": 0.1, "net_spin_moment_mu_B": 0, "new_bonds_angstrom": {"Si103–O235": 1.63, "O235–H236": 0.97}}]}}, "run_times": ["r²SCAN relaxation in our DFT code, 10 runs (233 to 234 atoms): 97 to 474 s each on 16 vCPUs (AMD EPYC, Intel Xeon).", "search of the defect's forms with the learned potential PET-MAD, 3 runs (233 to 235 atoms): 216 to 334 s each on 16 vCPUs (AMD EPYC, Intel Xeon).", "r²SCAN single point with a search for lower states in our DFT code, 4 runs (233 to 234 atoms): 191 to 447 s each on 16 vCPUs (AMD EPYC, Intel Xeon).", "r²SCAN rough single points on the proposed forms in our DFT code, 3 runs (233 to 235 atoms): 152 to 202 s each on 16 vCPUs (AMD EPYC 9755, Intel Xeon, Intel Xeon 6975P-C).", "HSE06 relaxation in our DFT code (234 atoms): 419 s on 16 vCPUs (AMD EPYC).", "HSE06 single point with a search for lower states in our DFT code, 4 runs (233 to 234 atoms): 41 to 55 s each on one H200.", "HSE06 relaxation in our DFT code, 3 runs (233 atoms): 15 to 24 s each on one H200.", "HISS single point with a search for lower states in our DFT code, 3 runs (233 atoms): 66 to 104 s each on one H200.", "HISS single point with a search for lower states in our DFT code, 2 runs (234 to 235 atoms): 66 to 94 s each on one H100.", "TASK single point with a search for lower states in our DFT code, 4 runs (233 to 234 atoms): 209 to 631 s each on 16 vCPUs (AMD EPYC, Intel Xeon).", "r²SCAN relaxation in our DFT code, 4 runs (235 atoms): 13 to 16 s each on one H100.", "relaxations with a learned potential, and not DFT, 2 runs (235 atoms): 8 to 14 s each on one shared H100.", "r²SCAN single point with a search for lower states in our DFT code (235 atoms): 16 s on one H100.", "HSE06 relaxation in our DFT code (235 atoms): 20 s on one H100.", "HSE06 single point with a search for lower states in our DFT code (235 atoms): 49 s on one H100.", "r²SCAN displacements of hydrogen in our DFT code (235 atoms): 517 s on 16 vCPUs (Intel Xeon 6975P-C)."]}